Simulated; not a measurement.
{"formula": "Pt2Al3", "space_group": "P-3m1", "property": "core-level binding energy in X-ray photoemission", "of": {"line": "Al 2p3/2"}, "method": {"name": "HSE06 without the valence electrons' spin–orbit coupling, with a core electron lifted to the Fermi level on one atom in a supercell of 40 atoms, and the valence electrons relaxed (ΔSCF)", "program": "dft", "known_error": "In our tests without moments, this calculation in HSE06 missed 25 measured lines of B to Ti by 0.45 eV on average, mostly on the low side."}, "notes": ["The sites of Al are numbered as the structure lists them, and a value without a site is the mean over its atoms.", "The energies are the calculation's own, with no measured line to set their scale. In the supercell, the DFT code's search for a lower state of the electrons was off. Satellites, vibrations and surfaces are left out."], "caution": "The crystal's structure or ground state is in some doubt; see the notes after the results.", "values": {"binding_energy_from_the_fermi_level_eV": 73.15, "binding_energy_from_the_fermi_level_by_site_eV": {"Al1": 73.22, "Al2": 73.12}, "counted_from": "the Fermi level"}, "structure": {"cell": {"a": 4.211, "c": 5.189}, "sites": [["Pt", "2d", "1/3", "2/3", 0.1662], ["Al", "1a", 0, 0, 0], ["Al", "2d", "1/3", "2/3", 0.647]], "relaxed_in": "r²SCAN", "starting_structure": "a calculated one from the Materials Project"}, "ground_state": {"method": "r²SCAN", "program": "dft", "energy_above_hull_meV_per_atom": 0, "magnetic_order": "none"}, "notes_on_the_results": {"notes": ["The same calculation in plain r²SCAN gives a mean of 74.71 eV. Part of that difference is the core's own, and alike in all of the element's crystals.", "The remaining notes are on the crystal's structure and ground state.", "Learned potentials relaxed some other structures of this formula and put them higher, and DFT didn't calculate them, so one may still be lower."]}, "run_times": {"this_property": ["HSE06 single point (5 atoms, 288 k-points): 21 s on 16 vCPUs (AMD EPYC).", "HSE06 ΔSCF core-level binding energy from a ground state and a spin-polarised core-hole run, 2 runs (40 atoms, 36 k-points): 9.5 to 16 min each on 16 vCPUs (AMD EPYC).", "r²SCAN single point (5 atoms, 288 k-points): 4 s on 4 vCPUs (AMD EPYC).", "r²SCAN ΔSCF core-level binding energy from a ground state and a spin-polarised core-hole run, 2 runs (40 atoms, 36 k-points): 24 to 27 s each on 16 vCPUs (AMD EPYC).", "Together these used 7.0 vCPU-hours."]}}